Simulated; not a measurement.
{"formula": "CuSeO4", "space_group": "P-1", "property": "lattice thermal conductivity", "of": {"temperature_K": 600}, "method": {"name": "the phonons' Boltzmann equation with three-phonon, four-phonon and isotope scattering but none by spins, and wave-like tunnelling between branches, on forces from r²SCAN", "program": "The DFT code, phono3py 4.13 and FourPhonon 1.3, with our own scripts for the force constants", "known_error": "In our tests near 300 K, some in PBEsol, crystals that were too anharmonic for this method or had imaginary modes came out at 0.3 to 4 times the measured value."}, "notes": ["The crystal is taken as perfectly ordered, and any mixing of its elements on one kind of site, as in a solid solution, would usually lower the conductivity, and greatly if their masses differ widely.", "The forces are those of the antiferromagnetic state that was calculated, at 0 K. Heat that the spins carry is left out, and so is their scattering of phonons. That scattering would lower the lattice's part, above all where the spins are disordered. In our test at 300 K, MnF₂, MnO and MnTe, and NiO and Fe₂O₃ with a U, came out at 0.7 to 1.4 times their measured conductivities, but Cr₂O₃ at 3.4 times.", "An element's sites are numbered in the order in which the structure lists them.", "Wavevectors q are in the reciprocal axes of the conventional cell.", "The remaining notes are on the crystal's structure and ground state.", "r²SCAN binds monovalent Cu in oxides too weakly against divalent Cu and the metal, by about 0.1 eV for each Cu atom in our test against measurement. So it makes Cu₂O unstable against CuO and Cu, though the real one is stable.", "r²SCAN can choose the wrong magnetic order, or give one to a crystal that really has none."], "caution": "Some of these results are doubtful; see the notes after them.", "values": {"conductivity_W_per_m_K": null}, "structure": {"cell": {"a": 4.811, "b": 5.054, "c": 7.411, "alpha": 70.84, "beta": 85.52, "gamma": 76.93}, "sites": [["Cu", "1a", 0, 0, 0], ["Cu", "1f", 0.5, 0, 0.5], ["Se", "2i", 0.0779, 0.6103, 0.7302], ["O", "2i", 0.1706, 0.2562, 0.7852], ["O", "2i", 0.1859, 0.6977, 0.9051], ["O", "2i", 0.2422, 0.7456, 0.5282], ["O", "2i", 0.2711, 0.2866, 0.295]], "relaxed_in": "r²SCAN", "starting_structure": "a calculated one from the Alexandria database"}, "ground_state": {"method": "r²SCAN", "program": "dft", "energy_above_hull_meV_per_atom": 21, "magnetic_order": "antiferromagnetic"}, "notes_on_the_results": {"notes": ["The conductivity isn't settled, since the calculation gives its phonons a mean width of 12.0% of their frequencies, which is too wide for the method, whose limit is 8%. That width may be the method's error, since the crystal has stiff bonds, with phonons up to 914 cm⁻¹, and where such bonds swing, as in a molecular ion, this method can overstate four-phonon scattering. Without four-phonon scattering, whose calculated rates are unsure once they are so high, the mean width would be 4.6%. The fitted force constants give no imaginary phonon.", "The solution itself came to 1.36 W/(m K), as a mean over directions. That and the figures below may be far off, and count as no values. In our tests, crystals that were too anharmonic mostly came out at 0.4 to 0.9 times their measured conductivities, but CuI at 4 times. The force constants were fitted to the forces in 70 randomly displaced supercells, with Born charges found by perturbation theory with PBEsol+U, on the crystal as relaxed in that, with a U of 7 eV on Cu.", "By direction, the solution came to 1.45 W/(m K) along a, 1.64 along b and 0.95 along c, and its principal values are 0.82, 1.28 and 1.99. The lowest lies 30° from c.", "The heat capacity is 2.71 MJ/(m³ K). In displacements as large as classical thermal motion's, the cubic forces are 24% of the harmonic ones. The strongest bonds set that figure, which says little of a loosely held atom. Over all the modes, most of which carry little heat, the phonons' widths are on average 12.0% of their frequencies, and would be 4.6% without four-phonon scattering. Four-phonon collisions make 51% of the scattering of those that carry the heat.", "Half of the heat is carried by phonons below 67 cm⁻¹, and nine tenths below 268, in a spectrum that reaches 914 and whose widest gap runs from 533 to 796. Half is carried by free paths of over 1.9 nm, in modes that hold 2.1% of the heat capacity. Half is carried by phonons that are faster than 2.3 km/s, and half by those that live longer than 0.84 ps. These medians follow whichever modes still carry the heat, so more scattering can raise them. Those figures are of the mean over directions. In the worst one, half of the heat is carried by modes that hold 1.9% of the heat capacity, and the carriers' velocities have a median component that way of 1.1 km/s, and their lifetimes a median of 0.72 ps. In the best, those are 1.4%, 2.1 km/s and 0.79 ps.", "By frequency, in steps of 50 cm⁻¹ from zero, the shares of the heat are 43, 16, 14, 8, 6, 6, 2, 0 and 2%, with 3% above 450. By branch, counted from the lowest at each wavevector, the first 6 carry 11, 20, 22, 6, 5 and 4%, and the other 30 together 32%.", "These are the 8 modes with the largest shares of the heat on this mesh of 693 wavevectors, each with its number of equivalent wavevectors, its frequency, speed and lifetime, and their joint share: branch 3 at q = (1/11, 0, 0), ×2, 27 cm⁻¹, 4.2 km/s, 15 ps, 4.2%; branch 3 at q = (0, 1/9, 0), ×2, 48 cm⁻¹, 5.9 km/s, 3.2 ps, 2.1%; branch 2 at q = (1/11, 1/9, 0), ×2, 25 cm⁻¹, 3.0 km/s, 13 ps, 1.9%; branch 3 at q = (1/11, 1/9, 1/7), ×2, 37 cm⁻¹, 5.4 km/s, 3.6 ps, 1.8%; branch 2 at q = (0, 1/9, 0), ×2, 17 cm⁻¹, 2.4 km/s, 16 ps, 1.7%; branch 2 at q = (1/11, 0, 0), ×2, 15 cm⁻¹, 2.6 km/s, 13 ps, 1.4%; branch 3 at q = (1/11, −1/9, 0), ×2, 48 cm⁻¹, 5.3 km/s, 3.2 ps, 1.3%; branch 3 at q = (0, 0, 1/7), ×2, 21 cm⁻¹, 6.2 km/s, 1.8 ps, 1.2%. The modes nearest Γ also stand for the longer waves that the mesh misses, so their shares, and those of the lowest frequencies, depend on the mesh. The four-phonon rates are sampled at random, so the lifetime and share of a mode that is scattered mostly that way can be far off.", "It would be 97% higher without four-phonon scattering, the same with one isotope of each element, and the same by relaxation times, which treat every collision as resisting the flow. Tunnelling between modes gives 46% of it, or 0.62 W/(m K), which is left out of the shares of the heat above. Our own correction for the longest sound waves, which phono3py's mesh samples poorly, gives 6% of the conductivity. In grains of 100 nm, whose walls scatter every phonon, it is 1.30 W/(m K), or 96% as much. That includes 0.62 W/(m K) of tunnelling, which was calculated again with the walls' scattering added to the modes' widths. Of the heat in those grains, tunnelling aside, half is carried below 83 cm⁻¹ and nine tenths below 274, and the lowest three branches carry 50%. With tunnelling, the conductivity within such a grain is 1.35 W/(m K) along a, 1.57 along b and 0.93 along c. Tunnelling isn't calculated again for the mean values without four-phonon scattering and with one isotope of each element, but is held at 0.62 W/(m K).", "By the fitted force constants, the lowest optical mode at Γ is 90 cm⁻¹, with 63% of its kinetic energy on Cu (45% on Cu2 and 18% on Cu1) and 35% on O (13% on O1 and 11% on O2); and the lowest mode of the waves that double the cell, at q = (1/2, 0, 0), is 33 cm⁻¹, with 45% of its kinetic energy on Se, 38% on O (14% on O4) and 17% on Cu (17% on Cu1). Under 40 cm⁻¹ the fit can be off by tens of cm⁻¹, and can hide a weak instability. A mode can be low because its atoms are heavy, so these shares needn't show which atom is held most loosely.", "At 600 K its phonons are strongly damped. Heat then also shifts their frequencies, which is left out, and can change the value by a third or more. The widths and the four-phonon share may be too high, and the conductivity too low, since the crystal has stiff bonds, with phonons up to 914 cm⁻¹, and where such bonds swing, as in a molecular ion, this method can overstate four-phonon scattering.", "A separate calculation of its harmonic spectrum, by frozen waves, found no imaginary mode at its own wavevectors.", "The remaining notes are on the crystal's structure and ground state.", "The crystal lies 21 meV per atom above another structure of this formula, one from the Materials Project in space group Pnma.", "Without a U, the gap in r²SCAN of a compound with moments on an open d shell can be several times too narrow."]}, "run_times": {"this_property": ["Drawing of randomly displaced supercells: 4 s on 4 vCPUs (AMD EPYC).", "r²SCAN single point, 74 runs (spin-polarised): from 14 s (96 atoms, 4 k-points) to 2.8 min (120 atoms, 2×2×2 k-mesh) on 16 vCPUs, summing to 82 min.", "PBEsol+U single point, 4 runs (24 atoms, spin-polarised): from 17 s (16 k-points, light settings) to 43 s (30 k-points) on 4 vCPUs (Intel Xeon), summing to 1.9 min.", "PBEsol+U single point (24 atoms, 135 k-points, spin-polarised): 12 s on 16 vCPUs (AMD EPYC).", "PBEsol+U search for the lowest filling of the orbitals, 2 runs (24 atoms, 12 k-points, spin-polarised, light settings): 22 to 36 s each on 4 vCPUs (Intel Xeon).", "PBEsol+U relaxation (24 atoms, 30 k-points, spin-polarised, 7 steps): 27 s on 16 vCPUs (Intel Xeon).", "PBEsol+U single point with band energies, 3 runs (24 atoms, 135 k-points, spin-polarised): from 26 s (bands at 38 k-points) to 92 s (bands at 138 k-points) on 16 vCPUs (Intel Xeon), summing to 2.6 min.", "PBEsol+U DFPT permittivity and Born charges with their ground state (24 atoms, 60 k-points, further k-points of its own for the field's response, spin-polarised): 2.3 min on 16 vCPUs (Intel Xeon).", "phono3py and FourPhonon, phonon Boltzmann transport with three-phonon scattering and randomly sampled four-phonon processes, after a fit of force constants to given forces (12 atoms, 693 three-phonon q-points): 8.9 min on 16 vCPUs (AMD EPYC).", "Together these used 26 vCPU-hours."]}}